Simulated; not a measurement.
{"property": "adsorption energy", "adsorbate": "C4F8", "adsorbate_name": "octafluorocyclobutane", "adsorbate_formula": "C4F8", "surface": "TiN(111), with a full layer of NH in the places of the next N", "series": ["Adsorption of the fluorocarbons on TiN(111), with a full layer of NH in the places of the next N, changing the carbon frame", "Adsorption of C4F8 on NHx-ended nitrides, changing the nitride", "Adsorption of C4F8 on TiN(111), changing how the surface is ended"], "definition": "The energy of the slab with one adsorbate, less those of the relaxed clean slab and the free adsorbate, so that a negative one means binding. It has no zero-point, thermal or spin–orbit term.", "method": "Plane-wave PAW DFT, with a dipole correction and Gaussian smearing of 0.2 eV, extrapolated to none. r²SCAN+rVV10 relaxed the slabs at a cutoff of 570 eV with a shifted 2×2 mesh, and their energies are single points with a shifted 3×3 mesh. rev-vdW-DF2 and vdW-DF2 each relaxed the lowest structure and its references again, with no search of its own (so a looser form may be lower in it) and with the slab scaled to its own lattice, at 510 eV (570 for vdW-DF2). The free adsorbate is in a box, at Γ with 0.01 eV of smearing, relaxed from a conformer that the learned potential OrbMol chose. The DFT code's cutoffs are the middle of a smooth edge, and its single points have its search for lower electronic states. The slab's runs have no spin.", "slab": "The slab was cut from the bulk crystal, with 7 atomic layers, of which 4 are Ti. The lowest 3 are held at the bulk's places. A held layer of O covers its back. Its cell has 48 Ti, 48 N, 12 H and 12 O, and one adsorbate on one side, which is 1.08 per nm².", "search": "The learned potential PET-MAD with D3 and another learned potential proposed poses from 240 starts and 48 further moves. DFT took a few steps in 10 trials, and went on to relax 4. The search was for the whole molecule, and didn't look for its reactions, whose products may lie much lower. Starts were put in contact, so a barrier may lie between the gas and a structure here.", "known_errors": "This sort of face wasn't checked against measurements. On others r²SCAN+rVV10 mostly bound small adsorbates too strongly, with mean errors of 23% for atoms, radicals and CO on bare metals, 31% for other molecules there and 41% on bare conducting compounds. Against the RPA on its own structures, on Cu, Ru, Mo and TiN, r²SCAN+rVV10 bound molecules more strongly by 0.42 eV on average (44%, in 38 cases), and atoms and radicals by 0.45 eV (12%, in 17). rev-vdW-DF2 did so by 21% and 13%. In 70 random cases, two searches that were at least as thorough as this one differed by over 0.05 eV in five (by up to 1.2 eV, or about 50%), and in a sixth only one of them found a minimum with the molecule whole. So a lower structure is missed in a few per cent or more. In 25 cases, 1.3 to 2 times the area moved the energy by 0.02 eV on average (1%), and 0.19 at most. On ten metallic faces two more held layers moved CO's and O's energies by 0.06 eV on average (2%), and by 0.13 at most.", "notes": ["The full, ordered layer is an idealised ending."], "adsorption_energy_eV": {"r²SCAN+rVV10": -0.36, "rev-vdW-DF2": -0.28, "vdW-DF2": -0.35}, "agreement": "The 3 functionals agree on the sign. They span 0.08 eV, or 22% of r²SCAN+rVV10's value.", "in_r²SCAN+rVV10": {"geometry": {"about": "A bond here is a distance within 0.4 Å of the sum of two covalent radii, or 0.3 Å with H.", "binding": "No atom of it is within bonding distance of the surface, and it has no ordinary hydrogen bond.", "pair_that_comes_nearest_to_a_bond_ang": {"adsorbate F to surface H": 2.43}, "height_of_its_lowest_F_over_the_outermost_N_ang": 2.83, "largest_move_in_the_slab_but_for_H_ang": {"Ti": 0.0}, "shortest_distance_to_its_periodic_images_ang": 6.31}, "parts_of_the_energy_eV": {"straining_the_slab": 0.0, "straining_the_adsorbate": 0.0, "between_its_periodic_images_without_the_slab": 0.0, "joining_the_two_in_those_shapes": -0.36}, "rVV10's_term_within_the_whole_eV": -0.3, "bader_charges_e": {"net_on_the_adsorbate's_atoms": -0.05}, "dipole_of_the_free_adsorbate_debye": 0.0, "work_function_clean_and_covered_eV": [2.49, 2.52], "structure": {"about": "In Å, from the slab's nearest atom, with z along the outward normal.", "cell_ang": [[10.347, 0.0, 0.0], [-5.174, 8.961, 0.0], [0.0, 0.0, 31.0]], "adsorbate": ["F -3.81 3.46 4.00", "C -3.05 2.96 3.03", "F -3.59 3.22 1.83", "C -2.65 1.44 3.19", "F -2.92 0.97 4.41", "F -3.15 0.62 2.26", "C -1.14 1.83 3.02", "F -0.66 1.48 1.81", "F -0.32 1.39 3.98", "C -1.53 3.35 3.09", "F -1.19 3.90 4.26", "F -1.09 4.10 2.08"], "nearest_atoms_of_the_slab": ["H 0.00 0.00 0.00", "H -5.19 3.00 0.00", "H -2.59 4.51 0.00", "H 0.00 3.01 0.00", "H -2.61 1.48 0.00", "H -0.01 5.99 0.00", "H -5.18 0.02 0.01", "H -2.59 -1.47 0.01", "N 0.00 0.03 -1.01", "N -5.18 3.01 -1.01", "N 0.00 3.01 -1.01", "N -2.59 4.51 -1.01", "N -2.59 1.52 -1.01", "H -5.18 5.99 0.00", "H 2.58 1.51 0.00", "N 0.00 6.00 -1.01", "N -5.17 0.03 -1.01"]}}, "as_the_other_functionals_relaxed_it": {"rev-vdW-DF2": {"lattice_longer_by_percent": 0.1, "distance_from_its_F_to_H_ang": 2.47}, "vdW-DF2": {"lattice_longer_by_percent": 2.5, "distance_from_its_F_to_H_ang": 2.43}}, "orbital_levels_from_the_vacuum_eV": {"about": "An empty level within 1.2 eV of the vacuum is left out.", "r²SCAN+rVV10": {"free_adsorbate": {"highest_filled": -8.22, "lowest_empty": -1.9}}}, "runs_below": "They are those on the slab with its adsorbate, and any that ran out of memory. The references' had like inputs, and are left out with their warnings. The first steps were stopped after six on purpose, which the DFT code can call a failure.", "run_times": ["relaxations with a learned potential, and not DFT (132 atoms): 32 s on one shared H100.", "search for poses with the learned potential PET-MAD-S 1.6.0 and D3 (132 atoms): 2,043 s on 16 vCPUs (AMD EPYC).", "r²SCAN+rVV10 first steps from several poses in the DFT code, 3 runs (132 atoms): 673 to 1,124 s each on 8 vCPUs (AMD EPYC).", "r²SCAN+rVV10 relaxation, 3 runs (132 atoms): 137 to 359 s each on 8 vCPUs (AMD EPYC).", "run in the DFT code that needed more memory, 2 runs: 398 to 582 s each on 8 vCPUs (AMD EPYC).", "r²SCAN+rVV10 single point (132 atoms): 504 s on 16 vCPUs (AMD EPYC).", "r²SCAN+rVV10 single point, 2 runs (132 atoms): 662 to 723 s each on 8 vCPUs (AMD EPYC).", "rev-vdW-DF2 relaxation (132 atoms): 623 s on 8 vCPUs (AMD EPYC).", "rev-vdW-DF2 single point (132 atoms): 211 s on 8 vCPUs (AMD EPYC).", "vdW-DF2 relaxation (132 atoms): 573 s on 8 vCPUs (AMD EPYC).", "vdW-DF2 single point (132 atoms): 75 s on 16 vCPUs (AMD EPYC)."]}